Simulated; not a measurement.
{"formula": "Ba(IO3)2·H2O", "space_group": "C2/c", "property": "a first look at the mean thermal expansion and, from orthorhombic up, each axis's", "method": {"name": "quasi-harmonic phonons in a learned potential, starting from the crystal as relaxed in r²SCAN", "program": "the learned potential PET-OMat", "settings": {"potential": "PET-OMat"}, "in_general": "The potential, not DFT, relaxes the crystal, whose phonons are calculated with it pulled and pushed. Grüneisen's relation gives the expansion, at the volume of 0 K. A potential's phonons can change erratically with strain. Which axis expands most is often wrong. The potential gives the forces and stresses. Our own scripts relax the crystal and take its compliance and force constants by finite differences, phonopy interpolates those, and the scripts sum over the modes."}, "caution": "Some of these results are doubtful; see the notes after them.", "values": {"mean_linear_thermal_expansion_at_300_K_by_a_learned_potential_in_10⁻⁶/K": null, "mean_linear_thermal_expansion_from_300_to_1000_K_by_a_learned_potential_in_10⁻⁶/K": null, "mean_Grüneisen_parameter_at_300_K_by_a_learned_potential": null, "thermal_pressure_coefficient_at_300_K_by_a_learned_potential_in_MPa/K": null, "Reuss_bulk_modulus_at_300_K_by_a_learned_potential_in_GPa": null, "heat_capacity_at_constant_pressure_at_300_K_by_a_learned_potential_in_J/(K·mol_of_atoms)": null, "thermal_expansion_along_a_at_300_K_by_a_learned_potential_in_10⁻⁶/K": null, "thermal_expansion_along_b_at_300_K_by_a_learned_potential_in_10⁻⁶/K": null, "thermal_expansion_along_c_at_300_K_by_a_learned_potential_in_10⁻⁶/K": null}, "structure": {"cell": {"a": 13.22, "b": 8.024, "c": 9.031, "beta": 131.3}, "sites": [["Ba", "4e", 0, 0.14, 0.25], ["H", "8f", 0.033, 0.2647, 0.8625], ["I", "8f", 0.1861, 0.4641, 0.6961], ["O", "4e", 0, 0.8045, 0.25], ["O", "8f", 0.0871, 0.3444, 0.0926], ["O", "8f", 0.1467, 0.0493, 0.6335], ["O", "8f", 0.1847, 0.4076, 0.5007]], "relaxed_in": "r²SCAN", "starting_structure": "a measured one from the Crystallography Open Database"}, "notes_on_the_results": {"notes": ["Thermal expansion, quasi-harmonic to first order, in the learned potential PET-OMat, which learned PBE: not settled, since on a structure that the potential relaxed and DFT didn't, the crystal's phonons, averaged over its pulls and pushes, have an imaginary mode of 58i cm⁻¹ at q = (0.49, 0.41, 0.01), which has 89% of its kinetic energy on O. It may be unstable, or turn so under a slight strain, but a potential can also invent such a mode. Here q is in the reciprocal axes of the conventional cell."]}, "run_times": {"this_calculation": ["The learned potential PET-OMat, relaxation (24 atoms): 14 s on 4 vCPUs (Intel Xeon).", "The learned potential PET-OMat, relaxation, and quasi-harmonic phonons in supercells (24-atom unit cell): 1.8 min on 4 vCPUs (Intel Xeon).", "Together these used 8.3 vCPU-minutes."]}}